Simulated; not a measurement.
{"film": "amorphous Ga–Zn oxide (Ga:Zn = 1:1)", "defect": "one added H", "series": "Added H atoms in amorphous Ga–Zn oxide (Ga:Zn = 1:1), from site to site", "method": "Plane-wave PAW DFT in our DFT code, at the one k-point (¼, ¼, ¼) and at the film's own fixed lattice. r²SCAN found the structures, with the middle of a smooth cutoff at 330 eV in the searches and then at 540 eV. HSE06, DD-PBE0 and HISS are single points at those structures, at 510 eV. DD-PBE0 has 1/ε∞ = 0.306 of exact exchange, by the film's calculated ε∞, and HISS is a double range-separated hybrid. An even number of electrons was relaxed without spin, and then tested for a lower magnetic state in r²SCAN, but in the hybrids only at saddles with a narrow gap. \"HSE06, relaxed\" is no single point, but has each structure converged again in HSE06. At each charge DFT relaxed starting structures about the site, and for a full shell that stayed there a learned potential proposed more. The lowest form at the site was taken, which needn't be the lowest in the cell. Where hops were searched, it then settled, step by step, into any lower minimum that it reaches with its electrons kept, either over less than 0.2 eV or, if that minimum is no hop away, by a way no higher than its lowest hop. Values are for the settled form unless they say otherwise. H was searched throughout one sphere, of radius 3.5 Å about an O, so its forms lie at different places. At +1 it's a hydroxyl. At −1 it was searched as H⁻ on metal, and separately as a hydroxyl beside two electrons that metals trap within 4.2 Å of the H, and a level takes the lower of those in each method unless it says otherwise. That second search mostly began by drawing two metals together as the O between them made way. It had no learned potential, hops or settling, so how fast its form arises is unknown, and charge 0 wasn't started from it. A hop moves an O or H by over 1.5 Å to another site, or changes what an H is bonded to. It keeps any trapped electrons at every minimum and saddle on its way, and in r²SCAN has a barrier back of at least 0.15 eV. Its barrier is r²SCAN's highest saddle over the start, with no zero-point energy or correction for images. Where it has several, those within 0.1 eV of that one were tested too, and some lower ones, as where its prefactor is large. Its rate adds the waiting time over any of them that lengthens the wait by a quarter or more in some method. An untested one may still be the slowest. A rate is along that one way, and counts no time in any minimum but the start. A hop's end may fall further. A single hop may be undone, so these aren't the activation energies of diffusion. Climbing-image nudged elastic bands (NEBs) ran towards the likeliest neighbouring minima. A saddle was sought at each hump, and any that converged was relaxed down both sides, until saddles, or NEBs with no hump, joined the two ends, or a few rounds had run. The lowest hops found are given, with each sort of end in turn. Rates are from harmonic transition-state theory with quantum modes and no thermal expansion, times Skodje and Truhlar's tunnelling factor for a parabolic barrier. A prefactor is one saddle's rate divided by exp(−barrier/kT), so it includes the zero-point energy, which the barrier leaves out. Every method's rate has r²SCAN's prefactor, in which any other mode within 15 cm⁻¹ of zero counts as 15. The modes are the whole cell's, at the lower cutoff. Structures and charges are r²SCAN's. In, Ga and Zn count as bonded to O within 2.65, 2.35 and 2.5 Å, and to H within 2.45, 2.2 and 2.25. A bond to O is broken or made if it passes that by 0.15 Å on both sides. Coordinates are in Å from the O, the vacant site, the H or the middle of two H.", "film's_making": "The film is modelled by 8 cubic, periodic and stoichiometric cells of 162 atoms, with no surface and no hydrogen of their own. A learned potential cooled each from a melt, at 10 K/ps from 1,900 to 700 K, at no pressure. r²SCAN relaxed the cells to zero pressure, though a cube keeps a shear stress of about 1 GPa, and aged them: it put a vacancy (neutral, and +2) or a proton at each O, or a hydride beside each metal atom, relaxed, undid that and relaxed again, and kept any form that was over 0.04 eV lower with no O–O or metal–metal bond. A wider search can still find lower ones. A sputtered or ALD film isn't made so, and its structure may differ.", "known_errors": "At 34 sites r²SCAN's search was repeated with twice the effort and another seed. Of their 50 lowest barriers, 37 stayed within 0.05 eV. The rest moved by a median of 24%, and three several-fold, mostly as the defect began in another form. At the full cutoff and with opposite finite differences, 12 hops' r²SCAN prefactors moved by 0.08 of a decade (root mean square; 20%), but the harmonic approximation itself wasn't tested. Converged again in cells eight times as large, in r²SCAN at the lower cutoff, 61 barriers moved by 0.10 eV (root mean square; 12% of their mean), and most where the defect rearranges the film widely. Nine more had saddles whose filled level lay over r²SCAN's conduction edge or within 0.3 eV of it, and at least four of those ionised. Even with their electrons kept at the defect, the nine fell by 25% on average (17% in HSE06 at those structures), and two by over 75%. At the same structures, 31 r²SCAN barriers differed in VASP by 0.05 eV (root mean square; 6%). Against the RPA at the same structures, 36 barriers of defects with H were on average 12% lower in r²SCAN, and 7 to 8% in HSE06 and DD-PBE0, while HISS's scattered by 12%. For 24 of bare vacancies, the root mean square difference was 5% in HSE06 and DD-PBE0, 10% in r²SCAN and 14% in HISS. ", "lab_check": "We found no measurement of single hops in a film, or of H⁻'s, so only H⁺'s long-range diffusion was tested. For H⁺ in crystalline In₂O₃, HSE06's diffusivity at 450 °C was 6 times the measured one, within our bar of 30 times, but its activation energy was 44% (0.21 eV) too high, which misses our bar of 25%. In amorphous InGaZnO₄, HSE06's diffusivity (a geometric mean of eight cells) was off from four measured ones by a factor of 12 (from the logarithms' root mean square), within the bar of 30, being about 12 times too low at 100 °C and 19 times too high at 400. Its activation energy was 54% (0.44 eV) over the slope through those four, which misses the bar of 25%, and the other methods' were 46 to 68% over. The search was widened after the first comparison, in which HSE06 had a factor of 14 and 61%. The four are from one study, by way of a later paper's figure, of films rich in H whose ratio we took to be 1:1:1, and don't lie on one line: deuterium's slope up to 200 °C is 0.89 eV, and H's from 300 °C is 1.29. In crystalline ZnO, where we set no bar as measured slopes disagree, HSE06's diffusivity at 300 °C was about 85 times two measured ones, which traps may lower. Models of films' anneals and transistors' drift that were built on like calculations have missed their tests against measurements.", "cell": {"atoms": "Ga36 Zn36 O90", "side_Å": 12.64, "film's_density_g/cm³": 5.17}, "site": "cell 4, site 82, an O that was chosen at random, apart from its cell's others", "charges": [{"charge": "+1", "start": {"hydrogen_is": "a hydroxyl", "hydrogen": [{"nearest_O_Å": 0.973, "next_O_Å": 2.1, "between_those_O_Å": 2.96, "nearest_O's_metals": "Ga at 1.86 Å (4 O), Zn at 1.95 Å (4 O)", "Bader_charge_e": 0.62}]}, "search": "30 relaxations at neighbouring places, 40 NEBs and 47 saddles", "hops": [{"hop": "the proton moves to another O", "saddles_on_the_way": 2, "H_moves_Å": [1.63], "film's_change": {"furthest_move": "Ga by 1.55 Å", "move_over_0.5_Å": "1 Ga, 7 Zn and 6 O", "bonds_broken": "2 Ga–O and 8 Zn–O", "bonds_made": "2 Ga–O and 5 Zn–O"}, "saddle": {"its_unstable_mode_moves_most": "H", "hydrogen": [{"nearest_O_Å": 1.133, "next_O_Å": 1.35, "between_those_O_Å": 2.48, "nearest_O's_metals": "Ga at 1.84 Å (4 O), Zn at 1.86 Å (3 O)", "Bader_charge_e": 0.63}], "atoms_within_3.5_Å_of_the_moving_H_xyz": "H 0.00 0.00 0.00; O -0.95 -0.18 0.59; O 1.25 0.14 -0.52; Zn -0.25 0.11 2.30; Zn 0.58 0.04 -2.29; Ga 2.07 -1.45 -0.11; Ga -2.77 -0.20 0.31; O -0.72 2.14 -1.64; O 1.85 -1.21 1.71; O -1.25 -0.49 -2.57; O 1.14 -2.71 -1.07", "imaginary_wavenumber_cm⁻¹": 511}, "end": {"hydrogen_is": "a hydroxyl", "hydrogen": [{"nearest_O_Å": 0.991, "next_O_Å": 1.82, "between_those_O_Å": 2.77, "nearest_O's_metals": "Ga at 1.91 Å (4 O), Zn at 1.96 Å (4 O)", "Bader_charge_e": 0.62}]}, "end_over_the_start_eV": {"r²SCAN": 0.88, "HSE06": 0.9, "DD-PBE0": 0.9, "HISS": 0.91, "HSE06, relaxed": 0.9}, "barrier_eV": {"r²SCAN": 1.16, "HSE06": 1.19, "DD-PBE0": 1.22, "HISS": 1.27, "HSE06, relaxed": 1.19}, "barrier's_range_across_methods": {"eV": 0.11, "percent_of_their_mean": 9}, "zero-point_change_eV": -0.09, "rates": {"100 °C": {"prefactor_THz": 43.0, "log10_of_the_rate_per_second": {"r²SCAN": -2.0, "HSE06": -2.5, "DD-PBE0": -2.9, "HISS": -3.5, "HSE06, relaxed": -2.5}, "range_in_decades": 1.5, "H's_rate_over_D's": 3.2}, "250 °C": {"prefactor_THz": 16.0, "log10_of_the_rate_per_second": {"r²SCAN": 2.1, "HSE06": 1.7, "DD-PBE0": 1.4, "HISS": 1.0, "HSE06, relaxed": 1.7}, "range_in_decades": 1.1, "H's_rate_over_D's": 2.4}, "400 °C": {"prefactor_THz": 9.5, "log10_of_the_rate_per_second": {"r²SCAN": 4.3, "HSE06": 4.1, "DD-PBE0": 3.8, "HISS": 3.5, "HSE06, relaxed": 4.0}, "range_in_decades": 0.9, "H's_rate_over_D's": 2.0}}}, {"hop": "the proton moves to another O", "saddles_on_the_way": 2, "H_moves_Å": [1.72], "film's_change": {"furthest_move": "Zn by 3.53 Å", "move_over_0.5_Å": "6 Zn, 1 Ga and 7 O", "bonds_broken": "1 Ga–O and 10 Zn–O", "bonds_made": "2 Ga–O and 10 Zn–O"}, "saddle": {"its_unstable_mode_moves_most": "Zn", "hydrogen": [{"nearest_O_Å": 1.013, "next_O_Å": 1.59, "between_those_O_Å": 2.55, "nearest_O's_metals": "Ga at 1.92 Å (4 O), Zn at 2.06 Å (4 O), Zn at 2.15 Å (5 O)", "Bader_charge_e": 0.61}], "atoms_within_3.5_Å_of_the_moving_H_xyz": "H 0.00 0.00 0.00; O -0.01 0.12 -1.01; O 0.19 0.46 1.51; Zn 1.71 1.14 -0.24; Ga -1.64 0.44 1.56; Ga -1.03 -1.39 -1.61; Zn -1.11 1.85 -1.20; O -2.40 1.40 0.17; O 0.58 2.80 -0.38; O 2.31 -1.74 0.00; O -2.26 -1.27 1.32; O -0.79 -2.84 -0.59; Zn 0.81 -2.93 0.42; O -2.79 -0.90 -1.69; Zn 1.09 0.63 3.18", "imaginary_wavenumber_cm⁻¹": 64}, "end": {"hydrogen_is": "a hydroxyl", "hydrogen": [{"nearest_O_Å": 0.968, "next_O_Å": 2.49, "between_those_O_Å": 3.07, "nearest_O's_metals": "Ga at 1.89 Å (4 O), Zn at 2.00 Å (5 O)", "Bader_charge_e": 0.61}]}, "end_over_the_start_eV": {"r²SCAN": 0.73, "HSE06": 0.77, "DD-PBE0": 0.79, "HISS": 0.82, "HSE06, relaxed": 0.77}, "barrier_eV": {"r²SCAN": 1.17, "HSE06": 1.22, "DD-PBE0": 1.29, "HISS": 1.41, "HSE06, relaxed": 1.22}, "barrier's_range_across_methods": {"eV": 0.23, "percent_of_their_mean": 18}, "zero-point_change_eV": -0.05, "rates": {"100 °C": {"prefactor_THz": 9.6, "log10_of_the_rate_per_second": {"r²SCAN": -2.9, "HSE06": -3.5, "DD-PBE0": -4.4, "HISS": -6.0, "HSE06, relaxed": -3.5}, "range_in_decades": 3.1, "H's_rate_over_D's": 1.1}, "250 °C": {"prefactor_THz": 6.6, "log10_of_the_rate_per_second": {"r²SCAN": 1.5, "HSE06": 1.0, "DD-PBE0": 0.4, "HISS": -0.7, "HSE06, relaxed": 1.0}, "range_in_decades": 2.2, "H's_rate_over_D's": 1.1}, "400 °C": {"prefactor_THz": 5.4, "log10_of_the_rate_per_second": {"r²SCAN": 4.0, "HSE06": 3.6, "DD-PBE0": 3.1, "HISS": 2.2, "HSE06, relaxed": 3.6}, "range_in_decades": 1.7, "H's_rate_over_D's": 1.1}}}, {"hop": "the proton moves to another O", "saddles_on_the_way": 2, "H_moves_Å": [2.39], "film's_change": {"furthest_move": "Zn by 2.15 Å", "move_over_0.5_Å": "8 Zn, 1 Ga and 5 O", "bonds_broken": "1 Ga–O and 11 Zn–O", "bonds_made": "2 Ga–O and 10 Zn–O"}, "saddle": {"its_unstable_mode_moves_most": "H", "hydrogen": [{"nearest_O_Å": 1.191, "next_O_Å": 1.31, "between_those_O_Å": 2.47, "nearest_O's_metals": "Ga at 1.92 Å (4 O), Zn at 1.94 Å (4 O), Zn at 2.29 Å (5 O)", "Bader_charge_e": 0.63}], "atoms_within_3.5_Å_of_the_moving_H_xyz": "H 0.00 0.00 0.00; O -0.85 0.72 -0.41; O 1.15 -0.46 0.41; Zn -0.62 1.85 1.15; Ga 2.19 -0.50 -1.13; Zn 0.26 1.28 -2.33; O 2.11 1.43 -1.26; O 1.06 -1.31 -2.32; Ga -2.76 0.65 -0.61; Ga 1.64 -1.74 1.68; O 1.14 2.07 1.89; Zn 2.61 1.89 0.68", "imaginary_wavenumber_cm⁻¹": 993}, "end": {"hydrogen_is": "a hydroxyl", "hydrogen": [{"nearest_O_Å": 0.973, "next_O_Å": 2.23, "between_those_O_Å": 3.13, "nearest_O's_metals": "Ga at 1.93 Å (4 O), Ga at 1.99 Å (5 O)", "Bader_charge_e": 0.6}]}, "end_over_the_start_eV": {"r²SCAN": 0.77, "HSE06": 0.79, "DD-PBE0": 0.83, "HISS": 0.93, "HSE06, relaxed": 0.79}, "barrier_eV": {"r²SCAN": 1.32, "HSE06": 1.39, "DD-PBE0": 1.47, "HISS": 1.63, "HSE06, relaxed": 1.38}, "barrier's_range_across_methods": {"eV": 0.31, "percent_of_their_mean": 22}, "zero-point_change_eV": -0.16, "rates": {"100 °C": {"prefactor_THz": 990.0, "log10_of_the_rate_per_second": {"r²SCAN": -2.9, "HSE06": -3.7, "DD-PBE0": -4.8, "HISS": -7.1, "HSE06, relaxed": -3.7}, "range_in_decades": 4.2, "H's_rate_over_D's": 5.3}, "250 °C": {"prefactor_THz": 190.0, "log10_of_the_rate_per_second": {"r²SCAN": 1.5, "HSE06": 0.9, "DD-PBE0": 0.1, "HISS": -1.4, "HSE06, relaxed": 1.0}, "range_in_decades": 3.0, "H's_rate_over_D's": 3.2}, "400 °C": {"prefactor_THz": 87.0, "log10_of_the_rate_per_second": {"r²SCAN": 4.0, "HSE06": 3.6, "DD-PBE0": 2.9, "HISS": 1.7, "HSE06, relaxed": 3.6}, "range_in_decades": 2.3, "H's_rate_over_D's": 2.5}}}]}, {"charge": "−1", "start": {"hydrogen_is": "H on metal", "hydrogen": [{"nearest_O_Å": 2.647, "its_metals": "Zn at 1.60 Å (3 O), Zn at 1.67 Å (3 O)", "Bader_charge_e": -0.4}]}, "search": "22 relaxations at neighbouring places, 22 NEBs and 23 saddles", "ionising": "It can give electrons to the conduction band, as it becomes a hydroxyl. In r²SCAN the lowest such way found has its top 1.84 eV over the start. That is only an upper bound, and has no rate, since the band lies well over its true edge at this k-point.", "hops": [{"hop": "H moves among the metals", "saddles_on_the_way": 3, "H_moves_Å": [3.0], "film's_change": {"furthest_move": "Zn by 2.33 Å", "move_over_0.5_Å": "3 Zn, 3 O and 2 Ga", "bonds_broken": "2 Ga–O and 4 Zn–O", "bonds_made": "5 Zn–O"}, "saddle": {"its_unstable_mode_moves_most": "H", "hydrogen": [{"nearest_O_Å": 2.511, "its_metals": "Zn at 1.69 Å (4 O), Zn at 1.72 Å (3 O)", "Bader_charge_e": -0.44}], "atoms_within_3.5_Å_of_the_moving_H_xyz": "H 0.00 0.00 0.00; Zn -1.31 1.02 0.31; Zn 0.89 1.00 -1.09; O -2.22 -0.99 -0.63; O 0.09 2.62 -0.34; O 2.54 -0.02 -0.90; Zn -1.03 -1.79 -1.89; O 1.90 -0.67 1.97; Ga -1.80 -2.21 0.71; O -0.88 -1.78 2.19; O 0.00 1.04 -2.85; O -2.03 0.87 2.12; Ga 2.99 -1.04 0.59; Zn 1.30 0.91 2.89; O -2.67 1.77 -0.87", "imaginary_wavenumber_cm⁻¹": 60}, "end": {"hydrogen_is": "H on metal", "hydrogen": [{"nearest_O_Å": 2.604, "its_metals": "Zn at 1.63 Å (3 O), Zn at 1.76 Å (4 O)", "Bader_charge_e": -0.43}]}, "end_over_the_start_eV": {"r²SCAN": 0.93, "HSE06": 1.05, "DD-PBE0": 1.14, "HISS": 1.3, "HSE06, relaxed": 1.04}, "barrier_eV": {"r²SCAN": 1.09, "HSE06": 1.19, "DD-PBE0": 1.27, "HISS": 1.4, "HSE06, relaxed": 1.17}, "barrier's_range_across_methods": {"eV": 0.31, "percent_of_their_mean": 25}, "zero-point_change_eV": -0.09, "other_saddles_that_slow_it": [{"over_r²SCAN's_highest_eV": {"r²SCAN": -0.05, "HSE06": -0.04, "DD-PBE0": -0.02, "HISS": 0.0}, "imaginary_wavenumber_cm⁻¹": 82, "zero-point_change_eV": -0.12, "prefactor_THz": {"100 °C": 460.0, "250 °C": 250.0, "400 °C": 190.0}}], "rates": {"100 °C": {"prefactor_THz": 260.0, "log10_of_the_rate_per_second": {"r²SCAN": -0.3, "HSE06": -1.7, "DD-PBE0": -2.8, "HISS": -4.7, "HSE06, relaxed": -1.5}, "range_in_decades": 4.3, "H's_rate_over_D's": 1.2}, "250 °C": {"prefactor_THz": 170.0, "log10_of_the_rate_per_second": {"r²SCAN": 3.7, "HSE06": 2.7, "DD-PBE0": 1.9, "HISS": 0.5, "HSE06, relaxed": 2.9}, "range_in_decades": 3.1, "H's_rate_over_D's": 1.1}, "400 °C": {"prefactor_THz": 140.0, "log10_of_the_rate_per_second": {"r²SCAN": 5.9, "HSE06": 5.1, "DD-PBE0": 4.5, "HISS": 3.4, "HSE06, relaxed": 5.3}, "range_in_decades": 2.5, "H's_rate_over_D's": 1.1}}, "notes": ["Its rates, and H's over D's (in r²SCAN), count the other saddle given too, while the barrier and the prefactor beside them are those of r²SCAN's highest alone. A height over it is from single points at both saddles, as the search left them, with spin tested only at a narrow gap. Relaxed HSE06 takes HSE06's."]}, {"hop": "from H on metal to a hydroxyl", "saddles_on_the_way": 2, "H_moves_Å": [1.58], "film's_change": {"furthest_move": "Zn by 1.52 Å", "move_over_0.5_Å": "2 Zn", "bonds_broken": "3 Zn–O", "bonds_made": "2 Zn–O"}, "saddle": {"its_unstable_mode_moves_most": "H", "hydrogen": [{"nearest_O_Å": 1.325, "next_O_Å": 2.67, "between_those_O_Å": 2.85, "nearest_O's_metals": "Ga at 1.84 Å (4 O), Ga at 2.04 Å (5 O), Zn at 2.19 Å (3 O)", "its_metals": "Zn at 1.77 Å (3 O), Zn at 1.90 Å (3 O)", "Bader_charge_e": 0.09}], "atoms_within_3.5_Å_of_the_moving_H_xyz": "H 0.00 0.00 0.00; O 1.20 0.53 0.17; Zn -0.67 1.64 -0.14; Zn -1.73 -0.56 -0.55; Ga 1.96 0.06 -1.43; Ga 1.89 -0.46 1.82; O 1.29 -1.66 -1.66; O 0.54 0.20 2.84; O 1.68 -2.16 1.15; O -1.53 -0.56 -2.64; O -1.18 2.53 1.48; O 1.17 0.99 -2.83; O -1.32 2.27 -1.87; O -2.38 -2.30 0.42; Ga -0.66 1.06 -3.10; Ga 1.50 -3.00 -0.45; O -3.47 0.23 0.36", "imaginary_wavenumber_cm⁻¹": 1293}, "end": {"hydrogen_is": "a hydroxyl", "hydrogen": [{"nearest_O_Å": 0.991, "next_O_Å": 2.51, "between_those_O_Å": 2.69, "nearest_O's_metals": "Ga at 1.86 Å (4 O), Ga at 2.10 Å (5 O)", "Bader_charge_e": 0.51}], "trapped_electrons": {"of_the_highest_filled_level": "Zn with 3 O has 21% (and gains 0.56 e), Zn with 2 O has 18% (and gains 0.56 e)", "closest_of_those_metals": "Zn–Zn at 2.35 Å, against 4.01 in the perfect film"}}, "end_over_the_start_eV": {"r²SCAN": 1.01, "HSE06": 0.98, "DD-PBE0": 1.06, "HISS": 1.2, "HSE06, relaxed": 0.98}, "barrier_eV": {"r²SCAN": 1.46, "HSE06": 1.53, "DD-PBE0": 1.62, "HISS": 1.81, "HSE06, relaxed": 1.53}, "barrier's_range_across_methods": {"eV": 0.35, "percent_of_their_mean": 22}, "zero-point_change_eV": -0.12, "rates": {"100 °C": {"prefactor_THz": 2000.0, "log10_of_the_rate_per_second": {"r²SCAN": -4.4, "HSE06": -5.3, "DD-PBE0": -6.6, "HISS": -9.2, "HSE06, relaxed": -5.3}, "range_in_decades": 4.7, "H's_rate_over_D's": 4.3}, "250 °C": {"prefactor_THz": 520.0, "log10_of_the_rate_per_second": {"r²SCAN": 0.7, "HSE06": 0.0, "DD-PBE0": -0.9, "HISS": -2.7, "HSE06, relaxed": 0.0}, "range_in_decades": 3.4, "H's_rate_over_D's": 2.4}, "400 °C": {"prefactor_THz": 310.0, "log10_of_the_rate_per_second": {"r²SCAN": 3.6, "HSE06": 3.1, "DD-PBE0": 2.3, "HISS": 0.9, "HSE06, relaxed": 3.1}, "range_in_decades": 2.6, "H's_rate_over_D's": 1.9}}}]}], "note_on_the_runs": "A run of rough relaxations has up to four, with the time of all and the steps of the longest.", "run_times": ["rough r²SCAN relaxations of a search, in our DFT code, 14 runs (163 atoms): 191 to 2,391 s each on 4 vCPUs (AMD EPYC, Intel Xeon).", "rough r²SCAN bands, with their saddles and descents, in our DFT code, 58 runs (163 atoms): 157 to 8,884 s each on 4 vCPUs (AMD EPYC, Intel Xeon).", "rough r²SCAN bands, with their saddles and descents, in our DFT code, 2 runs (163 atoms): 35 to 41 s each on one H100.", "rough r²SCAN bands, with their saddles and descents, in our DFT code, 2 runs (163 atoms): 311 to 2,649 s each on 8 vCPUs (Intel Xeon).", "r²SCAN saddle search and single point, in our DFT code, 6 runs (163 atoms): 185 to 930 s each on 8 vCPUs (AMD EPYC, Intel Xeon).", "single points in HSE06, DD-PBE0, HISS, with the search for lower states, in our DFT code, 10 runs (163 atoms): 38 to 60 s each on one H100.", "HSE06 saddle search and single point, in our DFT code, 5 runs (163 atoms): 25 to 65 s each on one H100.", "r²SCAN relaxation and single point, in our DFT code, 5 runs (163 atoms): 123 to 585 s each on 8 vCPUs (AMD EPYC, Intel Xeon).", "HSE06 relaxation and single point, in our DFT code, 5 runs (163 atoms): 23 to 36 s each on one H100.", "the whole cell's rough r²SCAN force constants, by finite differences, in our DFT code, 8 runs (163 atoms): 165 to 194 s each on one H100.", "single points in r²SCAN, HSE06, DD-PBE0, HISS, with the search for lower states, in our DFT code, 2 runs (163 atoms): 44 to 51 s each on one H100."]}